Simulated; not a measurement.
{"material": "LiTl", "space_group": "Pm-3m (221)", "method": "Plane-wave PAW DFT in our DFT code, on a perfect, fully ordered crystal, which may really be disordered, or stable only at another pressure or temperature. The main method, r²SCAN, relaxed it at 0 K within its space group, and searched its primitive cell for a lower electronic or magnetic state. Its Fermi surface is in r²SCAN, PBEsol, LAK (the meta-GGA of Lebeda, Aschebrock and Kümmel), HSE06 and r²SCAN with spin–orbit coupling, all from that structure and any moments, with no further search. Spin–orbit coupling is left out unless it's named. The interpolated bands were cut into sheets at a row of energies, for a thermal mean at 295 K, and Chambers's formula was summed over the electrons' semiclassical orbits on them, without magnetic breakdown. Except in any section on phonons, the scattering isn't calculated. Every state is assumed to have either the same mean free path λ or the same relaxation time, whose size then cancels from the weak-field Hall coefficient.", "definitions": "The Hall tensor R is that of E = (R B) × J, and is negative for electrons. Its mean is a third of its trace. The Hall density is 1/|eR|, from that mean, and counts the carriers only for a single round pocket. ρλ is the resistivity times an equal path, and its mean is that of the mean conductivity. The Hall mobility is the size of the mean R over the mean resistivity, so in an anisotropic metal it mixes directions. It's left out where the anisotropy is extreme, or puts it above the mobility for every choice of axes. The ballistic conductance is per area of the named plane. x lies along a, y in the plane of a and b, and z at right angles to both.", "tests": "Our tests, as shares of a Hall tensor's largest component (or of 0.5e-10 m³/C, if that is more), for assumed scattering: in the main method, finer meshes and sheets moved about 4,000 metals' tensors at 0 K by a median 0.3%, about one in 100 by over 10%, and the worst by 56%. Our own sum over the triangles stands in for the orbits where the usual sheets failed, where ρλ differs over tenfold between directions, or where the tensors at 0 and 295 K lie very far apart. In PBEsol, VASP with BoltzTraP2 repeated 131 cells of up to 8 atoms within a median 2.5% for equal paths and 5% for equal times, though a tenth were over about 20% off, and the worst 73%. The finer settings moved the mean transverse magnetoresistance at 100 T nm by a median 0.3% of itself and up to 20%, where it's over 0.001%. HSE06's k-mesh is twice as coarse as the others', and neither it nor the phonons' meshes were tested.", "lab_check": "Our Hall coefficients missed their lab check, which was fixed beforehand for equal paths. In 15 nonmagnetic compounds at room temperature, two of them silicides and none an aluminide, the main method's differed from the measured ones by a median 59%, with one sign wrong, and 5 of 14 elements' signs were wrong too. For equal times the compounds' differed by 57%, with no sign wrong. With the phonons' own scattering they differed by 39%, with no sign wrong, in the 14 that gave a value. Most of the measurements are of films or were read off figures, and three doubtful ones were left out. Other studies of three of our worst misses, which we looked for only afterwards, differ from those used by up to tenfold and lie nearer to ours, so these figures may overstate our errors up to twofold.", "series": ["The Li–Tl system: Hall coefficients", "Crystals in Pm-3m with 1 Tl and 1 X in the primitive cell: Hall coefficients", "Crystals in Pm-3m with 1 Li and 1 X in the primitive cell: Hall coefficients"], "doubts": ["Some of these results are doubtful; see the notes after them."], "with_the_phonons'_scattering": {"method": "The linearised Boltzmann equation was solved at 295 K, at each functional's own 0 K lattice and without spin–orbit coupling, with harmonic phonons and their couplings from density-functional perturbation theory. It leaves out thermal expansion, anharmonicity, defects and all other scattering. The mean free path is ρλ over the resistivity, averaged over three axes.", "doubts": ["Some of these results are doubtful; see the notes after them."], "by_method": {"r²SCAN": {"Hall_coefficient_1e-10_m3_C": -0.101, "resistivity_uohm_cm": 12.0, "mean_free_path_nm": 7.21, "Hall_mobility_cm2_V_s": 0.84, "cell_lengths_A": [3.448, 3.448, 3.448]}, "PBEsol": {"Hall_coefficient_1e-10_m3_C": -0.061, "resistivity_uohm_cm": 10.4, "mean_free_path_nm": 8.2, "Hall_mobility_cm2_V_s": 0.58, "cell_lengths_A": [3.416, 3.416, 3.416]}, "RPBE": {"Hall_coefficient_1e-10_m3_C": -0.06, "resistivity_uohm_cm": 12.9, "mean_free_path_nm": 6.76, "Hall_mobility_cm2_V_s": 0.47, "cell_lengths_A": [3.558, 3.558, 3.558]}}, "the_resistivity's_lab_check": "This method missed its lab check. At room temperature the main method differed from the measured phonon-limited resistivities of 10 compounds by a factor of 1.6 on average (7 too low). Studies of one compound can differ by 70%. It differed from 16 less certain values, most of which include defects' resistance, by a factor of 1.9 on average (15 too low).", "notes_on_the_results": {"doubts": ["In r²SCAN, PBEsol and RPBE the program puts the Hall tensor's numerical error at over 5%.", "In r²SCAN, PBEsol and RPBE the program warned that its phonons hadn't converged with their meshes."]}}, "Hall_coefficient_at_295_K_for_assumed_scattering_1e-10_m3_C": {"r²SCAN": {"equal_mean_free_paths": -0.111, "equal_relaxation_times": -0.018}, "PBEsol": {"equal_mean_free_paths": -0.139, "equal_relaxation_times": -0.017}, "LAK": {"equal_mean_free_paths": -0.132, "equal_relaxation_times": -0.027}, "HSE06": {"equal_mean_free_paths": -0.106, "equal_relaxation_times": 0.005}, "r²SCAN with spin–orbit coupling": {"equal_mean_free_paths": -0.323, "equal_relaxation_times": -0.377}}, "its_mean_for_equal_paths": {"sign": "All 5 methods with a value have it negative, though they share that assumption.", "range_across_methods_1e-10_m3_C": 0.217, "as_percent_of_their_mean_size": 130.0}, "from_that_mean": {"r²SCAN": {"sign": "as of electrons", "Hall_density_1e22_per_cm3": 56.4, "Hall_density_per_atom": 11.6, "Hall_mobility_for_each_nm_of_path_cm2_V_s": 0.128}, "PBEsol": {"sign": "as of electrons", "Hall_density_1e22_per_cm3": 44.9, "Hall_density_per_atom": 9.2, "Hall_mobility_for_each_nm_of_path_cm2_V_s": 0.162}, "LAK": {"sign": "as of electrons", "Hall_density_1e22_per_cm3": 47.3, "Hall_density_per_atom": 9.7, "Hall_mobility_for_each_nm_of_path_cm2_V_s": 0.153}, "HSE06": {"sign": "as of electrons", "Hall_density_1e22_per_cm3": 59.0, "Hall_density_per_atom": 12.1, "Hall_mobility_for_each_nm_of_path_cm2_V_s": 0.121}, "r²SCAN with spin–orbit coupling": {"sign": "as of electrons", "Hall_density_1e22_per_cm3": 19.3, "Hall_density_per_atom": 3.96, "Hall_mobility_for_each_nm_of_path_cm2_V_s": 0.298}}, "by_band_in_r²SCAN_for_equal_paths": {"about": "The bands near the Fermi level, upwards in energy, but for those with next to no part. Two that a screw axis sticks together on a face of the zone count as one.", "bands": [{"percent_of_the_conductivity": 50.5, "part_of_the_mean_Hall_coefficient_1e-10_m3_C": 1.31}, {"percent_of_the_conductivity": 49.5, "part_of_the_mean_Hall_coefficient_1e-10_m3_C": -1.42}]}, "magnetoresistance": {"about": "The rise of the resistivity in a field, in % and to no finer than 0.001, for equal paths. It depends only on the field times the path. A mean is over fields and currents along x, y and z. These values have no lab check.", "transverse_mean": {"r²SCAN": {"100 T nm": 0.96, "1000 T nm": 28.0}, "PBEsol": {"100 T nm": 0.99, "1000 T nm": 28.0}, "LAK": {"100 T nm": 0.98, "1000 T nm": 28.0}, "HSE06": {"100 T nm": 0.95, "1000 T nm": 28.0}, "r²SCAN with spin–orbit coupling": {"100 T nm": 0.72, "1000 T nm": 24.0}}, "longitudinal_mean": {"r²SCAN": {"100 T nm": 0.57, "1000 T nm": 16.0}, "PBEsol": {"100 T nm": 0.59, "1000 T nm": 16.0}, "LAK": {"100 T nm": 0.58, "1000 T nm": 16.0}, "HSE06": {"100 T nm": 0.56, "1000 T nm": 16.0}, "r²SCAN with spin–orbit coupling": {"100 T nm": 0.2, "1000 T nm": 7.7}}}, "Fermi_surface": {"r²SCAN": {"rho_lambda_1e-16_ohm_m2": 8.66, "mean_speed_1e5_m_s": 14.1, "ballistic_conductance_1e15_S_m2": {"(001)": 0.779, "(110)": 0.872, "(111)": 0.931}}, "PBEsol": {"rho_lambda_1e-16_ohm_m2": 8.58, "mean_speed_1e5_m_s": 13.3, "ballistic_conductance_1e15_S_m2": {"(001)": 0.789, "(110)": 0.879, "(111)": 0.938}}, "LAK": {"rho_lambda_1e-16_ohm_m2": 8.6, "mean_speed_1e5_m_s": 14.2, "ballistic_conductance_1e15_S_m2": {"(001)": 0.787, "(110)": 0.877, "(111)": 0.937}}, "HSE06": {"rho_lambda_1e-16_ohm_m2": 8.73, "mean_speed_1e5_m_s": 15.0, "ballistic_conductance_1e15_S_m2": {"(001)": 0.773, "(110)": 0.864, "(111)": 0.923}}, "r²SCAN with spin–orbit coupling": {"rho_lambda_1e-16_ohm_m2": 10.9, "mean_speed_1e5_m_s": 13.0, "ballistic_conductance_1e15_S_m2": {"(001)": 0.597, "(110)": 0.696, "(111)": 0.753}}}, "at_0_K": {"Hall_coefficient_1e-10_m3_C": {"r²SCAN": {"equal_mean_free_paths": -0.111, "equal_relaxation_times": -0.019}}, "largest_change_of_a_component_with_finer_meshes_and_sheets_in_r²SCAN": {"equal_mean_free_paths": {"1e-10_m3_C": 0.0, "percent_of_the_largest_component": 0.4}, "equal_relaxation_times": {"1e-10_m3_C": 0.0, "percent_of_the_largest_component": 0.4}}}, "copper_calculated_likewise": {"Hall_coefficient_at_295_K_1e-10_m3_C": {"with_the_phonons'_scattering": {"r²SCAN": -0.399, "PBEsol": -0.389, "RPBE": -0.477}, "equal_mean_free_paths": {"r²SCAN": -0.357, "PBEsol": -0.358, "LAK": -0.35, "HSE06": -0.375}, "equal_relaxation_times": {"r²SCAN": -0.452, "PBEsol": -0.453, "LAK": -0.444, "HSE06": -0.472}}, "transverse_magnetoresistance_at_100_T_nm_percent": {"r²SCAN": 0.027, "PBEsol": 0.027, "LAK": 0.027, "HSE06": 0.028}}, "structure_in_r²SCAN": {"conventional_cell": {"lengths_A": [3.4479, 3.4479, 3.4479], "angles_deg": [90.0, 90.0, 90.0]}, "primitive_vectors_A": [[3.4479, 0.0, 0.0], [0.0, 3.4479, 0.0], [0.0, 0.0, 3.4479]], "fractional_sites": [["Li", 0.0, 0.0, 0.0], ["Tl", 0.5, 0.5, 0.5]]}, "notes_on_the_results": {"doubts": ["In r²SCAN its bands' parts of the mean Hall coefficient for equal paths nearly cancel, so unequal scattering could change even its sign."]}, "run_times": ["r²SCAN relaxation of the crystal, with a search for lower electronic states, in our DFT code (2 atoms): 11 s on 32 vCPUs (AMD EPYC).", "r²SCAN Fermi sheets at 295 K, with their orbits in a magnetic field, in our DFT code (2 atoms): 56 s on 16 vCPUs (AMD EPYC).", "r²SCAN Fermi sheets at 0 K, with their orbits in a magnetic field, in our DFT code, 2 runs (2 atoms): 8 to 32 s each on 16 vCPUs (AMD EPYC, Intel Xeon).", "PBEsol Fermi sheets at 295 K, with their orbits in a magnetic field, in our DFT code (2 atoms): 36 s on 16 vCPUs (AMD EPYC).", "LAK Fermi sheets at 295 K, with their orbits in a magnetic field, in our DFT code (2 atoms): 98 s on 16 vCPUs (Intel Xeon).", "HSE06 Fermi sheets at 295 K, with their orbits in a magnetic field, in our DFT code (2 atoms): 53 s on 16 vCPUs (Intel Xeon).", "r²SCAN with spin–orbit coupling Fermi sheets at 295 K, with their orbits in a magnetic field, in our DFT code (2 atoms): 97 s on 16 vCPUs (Intel Xeon).", "r²SCAN phonons and their Hall coefficient, in our DFT code (2 atoms): 283 s on 32 vCPUs (AMD EPYC 9755).", "PBEsol relaxation of the crystal, with a search for lower electronic states, in our DFT code (2 atoms): 8 s on 32 vCPUs (AMD EPYC).", "PBEsol phonons and their Hall coefficient, in our DFT code (2 atoms): 178 s on 32 vCPUs (AMD EPYC 9755).", "RPBE relaxation of the crystal, with a search for lower electronic states, in our DFT code (2 atoms): 13 s on 32 vCPUs (Intel Xeon).", "RPBE phonons and their Hall coefficient, in our DFT code (2 atoms): 204 s on 32 vCPUs (AMD EPYC 9755)."]}